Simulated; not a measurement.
{"formula": "La3Ir", "space_group": "Pnma", "property": "plasma frequency and Fermi velocity", "method": {"name": "r²SCAN", "program": "The DFT code and BoltzTraP2 26.3.1", "known_error": "In our tests on 28 metals, its plasma frequencies missed the measured ones by 13% in the median and were mostly too high, most of all in the magnets Fe and FeSn, at 1.7 and 2.6 times the measured."}, "notes": ["BoltzTraP2 interpolated the bands from 525 irreducible k-points. The sums over the Fermi surface are at 300 K, without spin–orbit coupling. The plasma frequency is Drude's, unscreened. All electrons are taken to have one mean free path λ, which isn't calculated. Correlations that make electrons heavier are left out.", "These are the figures of the magnetic order that is given, and can change much with that order."], "caution": "The crystal's structure or ground state is in some doubt; see the notes after the results.", "values": {"plasma_frequency_eV": 2.01, "rms_fermi_velocity_1e5_m_per_s": 2.24, "resistivity_times_mean_free_path_1e-16_ohm_m2": 29.6, "lowest_plasma_frequency_eV": 1.99, "highest_plasma_frequency_eV": 2.04, "resistivity_times_mean_free_path_along_best_axis_1e-16_ohm_m2": 28.8, "resistivity_times_mean_free_path_along_worst_axis_1e-16_ohm_m2": 30.9, "spin_polarisation_of_current_percent": 14}, "structure": {"cell": {"a": 7.391, "b": 10.252, "c": 6.72}, "sites": [["La", "4c", 0.0483, 0.25, 0.1472], ["La", "8d", 0.1598, 0.0688, 0.6756], ["Ir", "4c", 0.3751, 0.25, 0.9345]], "relaxed_in": "r²SCAN", "starting_structure": "a calculated one from the Materials Project"}, "ground_state": {"method": "r²SCAN", "program": "dft", "energy_above_hull_meV_per_atom": 0, "magnetic_order": "ferromagnetic"}, "notes_on_the_results": {"notes": ["The plasma frequency is 2.04 eV along a, 2.00 along c and 1.99 along b, with a root mean square of 2.01.", "The resistivity times λ is 28.8 × 10⁻¹⁶ Ω m² along b, 29.1 along c and 30.9 along a, with a harmonic mean of 29.6.", "The mean plasma frequency is 1.52 eV for the majority spin and 1.32 eV for the minority spin, which add in squares. In these sums the two spins have 0.51 and 0.47 states per eV and atom, with root-mean-square velocities of 2.36 and 2.11 × 10⁵ m/s. With one relaxation time, the current's spin polarisation is 14%, in favour of the majority spin.", "The remaining notes are on the crystal's structure and ground state.", "DFT often gives a metal weak moments that the real one lacks, so this one's may not be real."]}, "run_times": {"this_property": ["r²SCAN single point with band energies, 8 runs (16 atoms, 180 k-points, spin-polarised): from 2.1 min (bands at 262 k-points) to 3.4 min (bands at 320 k-points) on 16 vCPUs, summing to 21 min.", "BoltzTraP2, band interpolation and Boltzmann transport, 4 runs (16 atoms): from 3 s (26 bands, 36 irreducible k-points) to 5 s (27 bands, 525 irreducible k-points) on 4 vCPUs (Intel Xeon), summing to 15 s.", "Together these used 5.6 vCPU-hours."]}}